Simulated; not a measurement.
{"formula": "SbNSe", "space_group": "P2_1/c", "property": "electric field gradients and quadrupole couplings", "method": {"name": "r²SCAN+rVV10", "program": "dft", "known_error": "In our tests on 74 crystals, 83 quadrupole couplings of various elements lay typically 10% from the measured ones, and within 25% four times in five, though small ones can be far off."}, "notes": ["The gradients are for atoms at rest. Vzz is the tensor's principal value of largest size. A coupling is the size of eQVzz/h, for the isotope's tabulated quadrupole moment Q (Stone, IAEA, INDC(NDS)-0833, 2021).", "Spin–orbit coupling is left out, which can move the gradients at and beside Sb. In our tests it moved some heavy elements' by next to nothing, and Bi's in Bi₂Se₃ by over half.", "The remaining notes are on the crystal's structure and ground state.", "The gap in r²SCAN+rVV10 is typically 20 to 30% too narrow, by our tests.", "With spin–orbit coupling a gap in r²SCAN+rVV10 is usually too narrow, so it needn't be nearer the real one than the gap without."], "structure": {"cell": {"a": 8.624, "b": 5.046, "c": 8.933, "beta": 98.01}, "sites": [["Sb", "4e", 0.0934, 0.1711, 0.4165], ["N", "4e", 0.4947, 0.1062, 0.0108], ["Se", "4e", 0.171, 0.6919, 0.7288]], "relaxed_in": "r²SCAN+rVV10", "starting_structure": "a calculated one from the Open Quantum Materials Database"}, "values": {"sites": {"Sb": {"Vzz_1e21_V_per_m2": -27.7, "asymmetry": 0.62, "Vzz_axis": "at 67° to its shortest bond (to Se)", "isotope": "121Sb", "quadrupole_coupling_size_MHz": 363, "highest_NQR_line_MHz": 102}, "N": {"Vzz_1e21_V_per_m2": -11.4, "asymmetry": 0.02, "isotope": "14N", "quadrupole_coupling_size_MHz": 5.61, "highest_NQR_line_MHz": 4.23}, "Se": {"Vzz_1e21_V_per_m2": -32.5, "asymmetry": 0.62}}}, "ground_state": {"method": "r²SCAN+rVV10", "program": "dft", "energy_above_hull_meV_per_atom": 90, "magnetic_order": "none"}, "notes_on_the_results": {"notes": ["By Löwdin's projections, Sb's p orbital along the axis of Vzz holds 1.12 electrons, and the two across it 0.82 each on average. These counts move charge from anions to cations, so they compare only between sites with like neighbours, and to about 0.03 electron. In our tests such counts followed large changes of a gradient, but not always those of about 10%."]}, "run_times": {"this_property": ["r²SCAN+rVV10 single point with electric field gradients (12 atoms, 120 k-points): 14 s on 16 vCPUs (AMD EPYC).", "r²SCAN+rVV10 single point (12 atoms, 120 k-points): 15 s on 16 vCPUs (Intel Xeon).", "Together these used 7.7 vCPU-minutes."]}}